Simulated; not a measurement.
{"formula": "SrMg2ZnSi", "space_group": "I4mm", "property": "optical response and colour of a metal", "method": {"name": "r²SCAN", "program": "dft", "known_error": "In our tests on 21 metals, its reflectance near 633 nm missed the measured one by 4 percentage points in the median, but by 19 to 28 in copper, TiN and AuAl₂, and in an earlier test by 38 in VN."}, "notes": ["The spectrum is that of independent particles, without local fields or spin–orbit coupling. The free electrons' damping isn't calculated, but taken as 0.1 eV. The transitions between bands are smeared by 0.1 eV, and their lifetimes, which would smooth peaks and dips, are left out.", "A reflectance is a flat surface's at normal incidence, and the colour is that of its mirror reflection in daylight. They and ε are means over polarisations. The film is free-standing and has that mean ε, and the sunlight is AM1.5G. The sphere is far smaller than the wavelength, and a value for a range is a mean over photon energy.", "The lowest plasmon is taken as the first energy at which ε₁ rises through zero with an ε₂ under 2, or under 5 if that zero is sharp. The strongest peak of energy loss can lie far higher. Over 8 eV ε₁ often grazes zero, so the plasmon can be many eV wide, and another zero could have counted. Its energy hasn't been tested against measurement."], "values": {"unscreened_plasma_energy_of_free_electrons_eV": 4.13, "least_unscreened_plasma_energy_over_polarisations_eV": 3.65, "polarisation_of_plasmon_and_onset": "across c", "lowest_plasmon_eV": 12.08, "interband_onset_eV": null, "reflectance_percent": {"450 nm": 51, "550 nm": 60, "633 nm": 59, "650 nm": 59}, "permittivity_at_633_nm": {"ε1": -1.6, "ε2": 28}, "interband_ε2": {"0.5 eV": 11, "0.75 eV": 8.3, "1 eV": 11, "1.25 eV": 9.0, "1.5 eV": 16, "2 eV": 26, "3 eV": 13, "5 eV": 4.7}, "plasmonic_quality_−ε1/ε2_at_633_nm": 0.06, "colour_CIELAB": {"L*": 81, "a*": 0, "b*": 7, "C*": 7}, "sunlight_absorbed_by_an_opaque_piece_percent": 47, "daylight_through_a_10_nm_film_percent": 23, "width_of_hyperbolic_range_eV": 0.0, "absorption_of_a_small_sphere_in_water_um2_per_um3": {"400 to 700 nm": 17, "700 to 1350 nm": 5.9}, "mean_interband_ε2_from_800_to_2500_nm": 10}, "structure": {"cell": {"a": 4.423, "c": 11.808}, "sites": [["Sr", "2a", 0, 0, 0], ["Mg", "4b", 0, 0.5, 0.24], ["Zn", "2a", 0, 0, 0.3922], ["Si", "2a", 0, 0, 0.6004]], "relaxed_in": "r²SCAN", "starting_structure": "a calculated one from the Open Quantum Materials Database"}, "ground_state": {"method": "r²SCAN", "program": "dft", "energy_above_hull_meV_per_atom": 13, "magnetic_order": "none"}, "notes_on_the_results": {"notes": ["The free electrons' plasma energy is 4.13 eV (4.4 across c and 3.6 along c). The plasmon is given for light polarised across c, where the crystal conducts best. That polarisation's ε₁ first rises through zero at 1.08 eV, but with an ε₂ of 6.6 that is too damped to count as a plasmon. The lowest zero that is sharp, or has little loss, is the plasmon at 12.08 eV.", "Up to 8 eV, the mean ε₂ of the transitions between bands has a local peak of 31 at 1.8 eV. For light polarised across c, the ε₂ of the transitions between bands is already over 1 at 0.3 eV, the lowest energy that is looked at, so no onset is given. A clear window, in which it stays under 1 just above the plasmon, is looked for only where the plasmon lies under 5 eV.", "At 633 nm, by axis, ε is 2.6 + 25i across c and −10 + 35i along c. Depending on the polarisation, it reflects 55% across c and 67% along c, a contrast of 12 points.", "Between 0.5 and 5 eV, a small sphere of it in water absorbs with its most prominent peak at 1.01 eV, where its cross-section for each volume is 11 μm² per μm³ and ε is −2.7 + 6.7i for the polarisation that absorbs most. By 5 eV that cross-section has risen further, to 116. The sphere's plasmon needs ε₁ near −3.5 and a small ε₂.", "From 0.63 eV to 1.08 eV, ε₁ is negative for one polarisation and positive for another, and that is the widest of several such stretches. But to count as hyperbolic it has to be larger in size than ε₂ in both, and no such range is 0.05 eV wide. Within that stretch it comes nearest at 0.92 eV, where ε is −7.4 + 6.9i across c and 18 + 18i along c."]}, "run_times": {"this_property": ["r²SCAN single point with independent-particle optics (5 atoms, 512 k-points, 38 empty bands, k·p interpolation between the k-points): 3.7 min on 4 vCPUs (AMD EPYC)."]}}